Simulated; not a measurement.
{"formula": "Ti2NiRu", "space_group": "P4/mmm", "property": "orbital make-up of the electronic states", "method": {"name": "r²SCAN, with Löwdin's projections of the states", "program": "our DFT code", "known_error": "In our tests on 61 crystals, our DFT code and VASP agreed within 0.05 eV on a centre and 1 point on a share nine times in ten, but another choice of orbitals often changes a share by 10 to 60% of itself, and typically moves a centre by 0.1 eV, or by 0.3 for an early metal's d and 0.7 for a metal's p."}, "notes": ["Our DFT code projects the states on free atoms' orbitals, made orthogonal by Löwdin's method, and our own script averages over energy, so counts and shares are approximate.", "A shell's centre is the mean energy of the middle 80% of its filled states, over all its element's atoms, and its marks are the means around their 10% and 90% points. Its count includes its share of the bonds, so a formally empty shell has one too.", "Energies are from the Fermi level, and states are counted down to −12 eV, or −17 for Ti 3d. A shell may have gaps between its marks, so its centre is a mean and needn't be a level. Weight in a distant band can pull a mark far out, and the centre too.", "Densities of states are of both spins, and are converged to about 5%, except beside narrow peaks and in dips. Those at the Fermi level are averaged over about 0.1 eV, so beside a steep edge they take in its tail.", "The rest of the states lies in shells that aren't named, such as most elements' outer s, or in no orbital, as between the atoms. Most metals' empty p shells aren't projected on, so their neighbours' counts and shares take in part of that weight."], "caution": "The crystal's structure or ground state is in some doubt; see the notes after the results.", "values": {"filled_shells": {"Ti 3d": {"electrons_per_atom": 2.8, "centre_eV": -2.52, "lower_mark_eV": -4.5, "upper_mark_eV": -0.4}, "Ni 3d": {"electrons_per_atom": 8.8, "centre_eV": -2.71, "lower_mark_eV": -3.9, "upper_mark_eV": -1.4}, "Ru 4d": {"electrons_per_atom": 7.4, "centre_eV": -3.19, "lower_mark_eV": -4.6, "upper_mark_eV": -1.8}}, "states_at_the_fermi_level_per_eV_per_atom": 0.55, "mean_states_per_eV_per_atom_in_ranges_from_the_fermi_level": {"−1.5 to 0 eV": 0.55, "−0.3 to 0 eV": 0.54, "0 to 0.3 eV": 0.75, "0 to 1.5 eV": 1.32}, "shares_at_the_fermi_level_percent": {"Ti 3d": 60, "Ni 3d": 17, "Ru 4d": 8, "the rest": 15}, "states_at_the_fermi_level_per_eV_per_atom_of_its_element": {"Ti 3d": 0.67, "Ni 3d": 0.37, "Ru 4d": 0.19}}, "structure": {"cell": {"a": 4.268, "c": 3.07}, "sites": [["Ti", "2e", 0, 0.5, 0.5], ["Ni", "1a", 0, 0, 0], ["Ru", "1c", 0.5, 0.5, 0]], "relaxed_in": "r²SCAN", "starting_structure": "a calculated one from the Alexandria database"}, "ground_state": {"method": "r²SCAN", "program": "our DFT code", "energy_above_hull_meV_per_atom": 54, "magnetic_order": "antiferromagnetic"}, "notes_on_the_results": {"notes": ["Within 1.5 eV of the Fermi level the density of states, per eV and atom and averaged over about 0.1 eV, is highest (1.96) at the upper end of that range. Within 1.5 eV of the Fermi level it is lowest (0.35) at −0.85 eV.", "The remaining notes are on the crystal's structure and ground state.", "Only some starts reach its moments, and DFT often gives such a metal moments that the real one lacks, so this one's may not be real."]}, "run_times": {"this_property": ["Our DFT code, r²SCAN single point with density of states (8 atoms, 392 k-points, 2,704-point k-mesh for the density of states, spin-polarised): 92 s on 16 vCPUs (Intel Xeon)."]}}